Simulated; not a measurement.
{"step": "CH2CHC(C)O* → CHCHC(C)O* + H*", "face": "Ru(10-15)", "about": "Part of a network of reactions for the thermal atomic layer deposition of Ru on itself. The slab was cut from the crystal at rev-vdW-DF2's lattice (a = 2.711, c = 4.276 Å), and is 7.2 Å thick, with its lowest 50% of atoms held. It has narrow (0001) terraces, between steps of both close-packed sorts. In rev-vdW-DF2's tests of this slab with Cl, CO and an adatom, a finer k-mesh than the energies' moved an energy of adsorption by up to 0.01 eV (0.6%), a wider cell (where the site was the same) by 0.01 eV (0.6%), and more held layers by 0.13 eV (7.0%), where the percentages are of those energies' mean size.", "method": "Plane-wave PAW DFT in our DFT code. rev-vdW-DF2 made the structures and vibrations, from starts that learned potentials proposed, and r²SCAN+rVV10, optB88-vdW and RPBE are single points on those structures. optB88-vdW is close kin to rev-vdW-DF2, so their agreement shows little, and RPBE has no dispersion, so it binds large fragments too weakly. A star marks what is adsorbed. Each fragment is alone in its cell on a clean face, where a film that grows is crowded and rough. Energies are electronic, with no zero-point energy unless they say so. The slab is Ru80, with its lowest 40 atoms held, in a cell of 1.35 nm² by 22.5 Å, with a dipole correction. Its k-mesh is 2×2 shifted for structures and 3×3 for energies, which are extrapolated from a Gaussian smearing of 0.2 eV. Each energy had a search for lower electronic states. rev-vdW-DF2's also tested for a magnet, and the other methods have spin only where it found one. Wavenumbers are with the slab held still, so by the reduced mass the stretch of a bond to one of its atoms is too low, by up to about half where that atom is much the lighter. Reactants and products are each at their lowest found, and apart, from runs that aren't among those timed here. Atoms count as bonded within 1.22 times the sum of their covalent radii plus 0.1 Å, and hollows of different stacking aren't told apart.", "search": "The learned potential PET-MAD began 18 scans and 40 guesses with the bonds half made, and refined the lowest, which it also tried at 24 other places. Another learned potential climbed from 32 copies of the lowest tops. DFT tried 4 of the lowest paths, and a lower one may exist. Moves between sites and conformers are taken to be faster than the step. One calculator jumped between all these structures, which is the likely cause of any warning on its trajectory's energy.", "known_errors": ["Against 15 barriers of small molecules on Ru, Rh, Ir and NiAl, derived from measurements (three are those of functionals that match molecular beams, one of them RPBE), the mean absolute error was 0.41 eV (46% of the mean size) in rev-vdW-DF2, 0.50 (55%) in r²SCAN+rVV10, 0.35 (39%) in optB88-vdW and 0.16 (18%) in RPBE. On average rev-vdW-DF2 put the 7 from the gas 0.56 eV (77%) too low, the 5 splittings on the surface 0.29 eV (31%) too low and the 3 recombinations 0.28 eV (22%) too high. In rev-vdW-DF2, 29 differences between them of over 0.2 eV (0.87 on average) were 58% off, and 86% had the right sign. So rev-vdW-DF2 missed our pass mark (0.2 eV and 25%, with differences under 50% off and 85% right in sign). RPBE met it. Trends between faces are barely tested. No measured case had a halogen, a precursor or a large ligand, or was on Mo or a silicide.", "A random 162 steps were searched again on PET-MAD alone, about three times as hard and from another seed. In rev-vdW-DF2 its top was over 0.1 eV lower (about 14% of a typical barrier) in 24, and that much higher in 11. Only 10 of the lower ones were converged saddles that lead to the products, and those were at most 0.5 eV lower.", "As a test of the program alone, VASP made r²SCAN+rVV10 single points on the same structures for 1099 steps of smaller fragments without spin. Its barriers differed from our DFT code's by a mean 0.004 eV (0.6% of their mean size), and by at most 0.03."], "outcome": "The top is a saddle that was converged on DFT's forces, with a negative curvature along its mode. DFT relaxations from its two sides gave the structures before and after it. Those could stop at 0.05 eV/Å, so either may be a shelf and no true minimum.", "top_above_the_reactants_eV": {"rev-vdW-DF2": 0.95, "r²SCAN+rVV10": 0.97, "optB88-vdW": 1.0, "RPBE": 1.09, "range": "0.14 eV, 14% of their mean size (0.05 eV without RPBE)"}, "reaction_energy_eV": {"rev-vdW-DF2": 0.07, "r²SCAN+rVV10": 0.0, "optB88-vdW": 0.21, "RPBE": 0.34, "range": "0.34 eV, 219% of their mean size (0.21 eV without RPBE)", "signs": "too near zero to tell"}, "rates": {"about": "By transition-state theory, at kT/h over the highest in free energy of the top and the two sides, with no tunnelling, diffusion or count of equivalent paths. Where two fragments meet, a constant is per site, and is to be multiplied by both coverages. The adsorbate's atoms vibrate harmonically on a rigid slab, with imaginary modes and those under 50 cm⁻¹ raised to that, which understates the entropy of what is loosely bound.", "°C": [200, 300, 400], "forward": {"rev-vdW-DF2_zero_point_change_to_the_top_eV": -0.16, "rev-vdW-DF2_prefactor_over_the_top_at_300_°C_per_s": "6.5e+12", "log10_rate_constant_per_s": {"rev-vdW-DF2": [4.3, 5.9, 7.0], "r²SCAN+rVV10": [4.1, 5.7, 6.8], "optB88-vdW": [3.9, 5.5, 6.6], "RPBE": [2.9, 4.7, 6.0], "range": [1.4, 1.2, 1.0], "range_without_RPBE": [0.4, 0.4, 0.4]}}, "backward": {"rev-vdW-DF2_zero_point_change_to_the_top_eV": 0.02, "rev-vdW-DF2_prefactor_over_the_top_at_300_°C_per_s": "9.4e+12", "log10_rate_constant_per_s": {"rev-vdW-DF2": [3.3, 5.0, 6.3], "r²SCAN+rVV10": [2.4, 4.3, 5.6], "optB88-vdW": [4.4, 5.9, 7.0], "RPBE": [4.7, 6.2, 7.3], "range": [2.3, 1.9, 1.7], "range_without_RPBE": [2.0, 1.6, 1.4]}}}, "in_rev-vdW-DF2": {"apart": {"CH2CHC(C)O*": "C to 3 Ru; C to 2 Ru; O to 1 Ru; C to 1 Ru (×2)", "CHCHC(C)O*": "C to 3 Ru (×2); C to 1 Ru (×2); O to 1 Ru; H to 1 Ru", "H*": "H to 2 Ru"}, "along_the_path": {"before": {"eV_against_the_top_on_the_structures_mesh": -0.48, "parting_C6–H8_Å": 1.14, "bonded": "C to 3 Ru; C to 1 Ru (×2); O to 1 Ru; C to 2 Ru"}, "top": {"eV_against_the_top_on_the_structures_mesh": 0.0, "parting_C6–H8_Å": 1.67, "bonded": "C to 3 Ru; C to 1 Ru (×2); O to 1 Ru; C to 2 Ru; H to 1 Ru"}, "after": {"eV_against_the_top_on_the_structures_mesh": -0.57, "parting_C6–H8_Å": 2.71, "bonded": "C to 3 Ru; C to 1 Ru (×2); O to 1 Ru; C to 2 Ru; H to 2 Ru"}}, "at_the_top": {"bonds_to_the_slab_Å": {"C1–Ru(s)": [1.98, 2.01, 2.07], "C2–Ru(s)": [2.47], "O3–Ru(s)": [2.22], "C4–Ru(s)": [2.22], "C6–Ru(s)": [2.09, 2.17], "H8–Ru(s)": [1.67]}, "own_bonds_Å": {"C1–C2": 1.46, "C2–O3": 1.31, "C2–C4": 1.46, "C4–H5": 1.1, "C4–C6": 1.43, "C6–H7": 1.1}, "bader_charge_e": -1.24, "bader_charges_e": {"C1": -0.53, "C2": 0.67, "O3": -1.05, "C4": -0.11, "H5": 0.06, "C6": -0.28, "H7": 0.06, "H8": -0.06}, "work_function_eV": {"clean": 4.87, "with_it": 4.75}, "d_band_centre_of_the_bonded_atoms_when_clean_eV": -1.46, "largest_move_of_a_slab_atom_Å": 0.15, "wavenumbers_cm-1": "826i 161 198 239 266 363 423 442 475 539 563 589 674 788 876 909 1056 1171 1187 1230 1344 1772 3021 3038", "structure_Å": "C1 0.00 0.00 -0.09; C2 0.23 1.06 0.89; O3 -0.72 1.94 1.10; C4 1.45 1.10 1.68; H5 1.42 1.81 2.53; C6 2.55 0.21 1.56; H7 3.27 0.21 2.38; H8 2.22 -1.43 1.43; Ru(s) 0.38 1.42 -1.55; Ru(s) 0.66 -1.36 -1.42; Ru(s) -1.87 -0.27 -0.69; Ru(s) -1.97 2.44 -0.67; Ru(s) 2.69 1.63 -0.08; Ru(s) 2.95 -1.08 -0.04"}}, "run_times": ["a search for a fragment's poses with the learned potential PET-MAD (88 atoms): 487 s on 16 vCPUs (AMD EPYC).", "a search for a step's saddles with the learned potential PET-MAD (88 atoms): 431 s on 16 vCPUs (Intel Xeon).", "rev-vdW-DF2 search for a saddle and its ends in our DFT code, with the learned potential PET-MAD choosing the steps, 2 runs (88 atoms): 565 to 1,234 s each on 16 vCPUs (AMD EPYC, Intel Xeon).", "rev-vdW-DF2 relaxation of a slab in our DFT code (80 atoms): 45 s on 16 vCPUs (AMD EPYC).", "rev-vdW-DF2 single point on a slab in our DFT code, with a search for lower electronic states, 3 runs (80 to 88 atoms): 29 to 496 s each on 16 vCPUs (AMD EPYC).", "r²SCAN+rVV10 single point on a slab in our DFT code, with a search for lower electronic states, 2 runs (80 to 88 atoms): 156 to 230 s each on 16 vCPUs (AMD EPYC).", "optB88-vdW single point on a slab in our DFT code, with a search for lower electronic states, 2 runs (80 to 88 atoms): 54 to 65 s each on 16 vCPUs (AMD EPYC).", "RPBE single point on a slab in our DFT code, with a search for lower electronic states, 2 runs (80 to 88 atoms): 37 to 103 s each on 16 vCPUs (AMD EPYC, Intel Xeon).", "searches for saddles and their ends with a learned potential, and not DFT (88 atoms): 20 s on one shared H100.", "rev-vdW-DF2 force constants of an adsorbate by finite differences in our DFT code, 2 runs (88 atoms): 782 to 1,616 s each on 16 vCPUs (Intel Xeon)."]}